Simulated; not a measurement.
{"formula": "Mg7Al22O40", "space_group": "Cm", "property": "vacancy", "of": {"defect": "Al vacancy", "site": ["Al", "2a", 0.1438, 0, 0.3868], "charge": 0}, "method": {"name": "r²SCAN supercell, relaxed in a fixed cell", "program": "dft", "known_error": "In 25 pure metals the vacancy's energy was 0.3 eV from the measured one on average and up to 1.1 eV off, and five vacancies other than O's in compounds with a gap were 0.2 to 1.1 eV too low; no alloy or metallic compound was checked, and of magnetic compounds only two oxides, whose O vacancies were 0.3 and 0.9 eV too high."}, "notes": ["It is in a supercell of 207 atoms that repeats every 9.8 Å.", "In the compound the chemical potential of Al is at most its element's, and wherever it is lower, the vacancy costs less by as much.", "Only the neutral defect was calculated, though in a crystal with a gap a charged one may cost less.", "An element's sites are numbered in the order in which the structure lists them.", "The remaining notes are on the crystal's structure and ground state.", "The gap in r²SCAN is typically 20 to 30% too narrow, by our tests."], "caution": "Some of these results are doubtful; see the notes after them.", "values": {"formation_energy_with_its_atom_put_in_its_element_eV": 10.35, "the_same_with_no_atom_moved_eV": 12.45, "element_as": "fcc Al (space group Fm-3m)", "change_of_net_moment_muB": 2.9}, "structure": {"cell": {"a": 9.82, "b": 5.678, "c": 23.395, "beta": 98.23}, "sites": [["Mg", "2a", 0, 0, 0], ["Mg", "2a", 0.0557, 0, 0.1555], ["Mg", "2a", 0.1253, 0, 0.8774], ["Mg", "2a", 0.2491, 0, 0.7523], ["Mg", "2a", 0.4055, 0, 0.2057], ["Mg", "2a", 0.6557, 0, 0.9549], ["Mg", "2a", 0.7177, 0, 0.6749], ["Al", "2a", 0.1438, 0, 0.3868], ["Al", "2a", 0.1829, 0, 0.5999], ["Al", "2a", 0.3281, 0, 0.9783], ["Al", "2a", 0.4617, 0, 0.3589], ["Al", "2a", 0.5039, 0, 0.5732], ["Al", "2a", 0.5293, 0, 0.08], ["Al", "2a", 0.5886, 0, 0.7994], ["Al", "2a", 0.7308, 0, 0.1802], ["Al", "2a", 0.8008, 0, 0.4087], ["Al", "2a", 0.853, 0, 0.5509], ["Al", "2a", 0.918, 0, 0.774], ["Al", "2a", 0.9313, 0, 0.2822], ["Al", "4b", 0.0751, 0.2511, 0.4801], ["Al", "4b", 0.1819, 0.2521, 0.2818], ["Al", "4b", 0.2797, 0.249, 0.0797], ["Al", "4b", 0.3724, 0.2452, 0.8781], ["Al", "4b", 0.4668, 0.2542, 0.6763], ["O", "2a", 0.0531, 0, 0.7219], ["O", "2a", 0.0862, 0, 0.242], ["O", "2a", 0.1587, 0, 0.5241], ["O", "2a", 0.196, 0, 0.0334], ["O", "2a", 0.2739, 0, 0.3307], ["O", "2a", 0.2851, 0, 0.835], ["O", "2a", 0.3772, 0, 0.1233], ["O", "2a", 0.3719, 0, 0.6268], ["O", "2a", 0.4621, 0, 0.9262], ["O", "2a", 0.4906, 0, 0.4329], ["O", "2a", 0.5584, 0, 0.7213], ["O", "2a", 0.6011, 0, 0.2359], ["O", "2a", 0.6645, 0, 0.5272], ["O", "2a", 0.6827, 0, 0.0396], ["O", "2a", 0.7746, 0, 0.8254], ["O", "2a", 0.7809, 0, 0.3285], ["O", "2a", 0.862, 0, 0.1298], ["O", "2a", 0.8755, 0, 0.6279], ["O", "2a", 0.9608, 0, 0.9163], ["O", "2a", 0.9872, 0, 0.4287], ["O", "4b", 0.0106, 0.2405, 0.8244], ["O", "4b", 0.0349, 0.2359, 0.3286], ["O", "4b", 0.1037, 0.2604, 0.626], ["O", "4b", 0.1392, 0.2774, 0.1298], ["O", "4b", 0.2119, 0.2508, 0.4273], ["O", "4b", 0.2424, 0.2292, 0.9293], ["O", "4b", 0.3236, 0.2777, 0.2362], ["O", "4b", 0.3335, 0.2712, 0.7236], ["O", "4b", 0.4231, 0.2243, 0.034], ["O", "4b", 0.4352, 0.248, 0.5275]], "relaxed_in": "r²SCAN", "starting_structure": "a calculated one from the Materials Project"}, "ground_state": {"method": "r²SCAN", "program": "dft", "energy_above_hull_meV_per_atom": 41, "magnetic_order": "none"}, "notes_on_the_results": {"notes": ["Of the sites that DFT relaxed, the cheapest is Al1. In the unrelaxed cell, electrons or holes crowd the bands, for which our own rough estimate has taken 0.45 eV off. Without such corrections, relaxing gains 2.32 eV.", "Relaxing moves the nearest atoms: 6 O by 0.21 Å outwards on average.", "The crystal's gap in r²SCAN is 4.56 eV, and the vacancy leaves 2.0 empty states in it, about 0.7 eV above the valence band, and 1.0 holes in the valence band or near it. Electrons or holes crowd the band of so small a cell, and an estimate of that, 0.25 eV, has been taken off the energy. Even so, the vacancy's energy can lie 0.5 eV from a lone one's.", "Many real oxides, nitrides and halides trap a hole on one or two anions beside a cation's vacancy, and a functional without exact exchange tends to spread it. So such a vacancy's empty levels may lie much deeper in the gap, and nothing here shows that it is a shallow acceptor.", "A learned potential (PET-OMat) gave DFT its first guesses, and found no other low minimum by pushing the atoms around this vacancy. 23 further starting structures for DFT, on three of the sites, had a new bond between two of the vacancy's anions, or one anion moved into the empty site. Those gave no clearly lower form. Also relaxed: Al4 from its first guess, 0.10 eV higher (its largest move is O's 0.24 Å); Al4 from a starting structure with an anion in the empty site, 0.31 eV higher (its largest move is O's 1.76 Å and its shortest new contact is O–O at 1.38 Å); Al14 from its first guess, 0.42 eV higher (its largest move is O's 0.24 Å); Al12, 0.69 eV higher; Al1 from a starting structure with an anion in the empty site, 0.89 eV higher; Al1 from a starting structure with bonded anions, 1.47 eV higher; Al1 from a starting structure with an anion in the empty site, 1.58 eV higher; Al4 from a starting structure with an anion in the empty site, 1.87 eV higher; Al14 from a starting structure with bonded anions, 2.03 eV higher; Al4 from a starting structure with an anion in the empty site, 2.15 eV higher; Al14 from a starting structure with an anion in the empty site, 2.18 eV higher; Al14 from a starting structure with bonded anions, 2.92 eV higher; and 4 more. Further sites were relaxed only with that potential, which puts Al8, Al5, Al2 and 9 more higher, though it can misrank them, but can't rule out Al9."]}, "run_times": {"this_property": ["Choice of a supercell: 1 s on 16 vCPUs (AMD EPYC).", "The learned potential PET-OMat, relaxations of a supercell with a vacancy (206 atoms, 17 defect positions): 6.8 min on 16 vCPUs (AMD EPYC).", "r²SCAN relaxation in a fixed cell, 55 runs (4 k-points): from 41 s (206 atoms, 6 steps) to 5.8 min (206 atoms, spin-polarised, 10 steps) on 16 vCPUs, summing to 3.0 h.", "r²SCAN single point, 65 runs: from 18 s (69 atoms, 12 k-points) to 5.4 min (206 atoms, 9 k-points, spin-polarised) on 16 vCPUs (Intel Xeon), summing to 2.5 h.", "Together these used 90 vCPU-hours.", "Its runs, timed or not, include those on the perfect crystal, but not any shared ones behind its element's energy."]}}